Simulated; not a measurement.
{"formula": "SrAgSF", "space_group": "P4/nmm", "property": "Seebeck coefficient against doping and temperature", "of": {"carriers": "holes"}, "method": {"name": "Boltzmann equation at a constant relaxation time, on r²SCAN's bands with spin–orbit coupling", "program": "The DFT code and BoltzTraP2 26.3.1", "known_error": "In our only tests with gaps over 1 eV in r²SCAN, on three oxides and TiCoSb, whose gaps reach 2.2 eV, it fell short of all 14 measured coefficients, typically by a third. Our checks add no k-points between the lines that a note describes, so a value can occasionally be off by several times what they show, above all where many bands cross near an edge, as in a supercell."}, "notes": ["Each mass is that of one parabolic band with as many holes and the same conductivity or Seebeck coefficient.", "While one sign of carrier conducts, the coefficient depends on how the relaxation time changes with energy, and not on its length. The second set of values has scattering in proportion to the density of states, which in doped crystals missed measurements by more, nearly always falling short, and sometimes had the wrong sign.", "The highest power factor is sought among the dopings of 10¹⁷ to 10²¹ per cm³ that give the coefficient the carriers' own sign, and leave the Fermi level within 0.5 eV of the gap.", "Doping only moves the Fermi level in the static crystal's bands, which is crude at 10²¹ per cm³. Phonon drag and polarons are left out, and whether the crystal can be so doped or so heated isn't calculated.", "The remaining notes are on the crystal's structure and ground state.", "r²SCAN puts Cu's and Ag's filled d levels too high, so such a compound's gap is typically 0.6 to 1.1 eV too narrow, and can close."], "caution": "Some of these results are doubtful; see the notes after them.", "values": {"net_doping_per_cm3": [1e+18, 1e+19, 1e+20, 1e+21], "seebeck_coefficient_microvolt_per_K": {"300 K": [651, 453, 256, 74], "600 K": [713, 515, 317, 123], "900 K": [748, 550, 352, 156]}, "seebeck_coefficient_with_scattering_by_density_of_states_microvolt_per_K": {"300 K": [622, 425, 234, 62], "600 K": [692, 494, 296, 102], "900 K": [722, 525, 327, 128]}, "seebeck_coefficient_by_axis_microvolt_per_K": {"a": {"300 K": [652, 454, 257, 74], "600 K": [713, 515, 316, 122], "900 K": [748, 549, 351, 155]}, "c": {"300 K": [571, 373, 181, null], "600 K": [743, 545, 357, 221], "900 K": [831, 636, 440, 254]}}, "conductivity_over_relaxation_time_1e18_per_ohm_m_s": {"300 K": [0.021, 0.21, 2.1, 19], "600 K": [0.019, 0.19, 1.9, 17], "900 K": [0.017, 0.17, 1.7, 15]}, "conductivity_over_relaxation_time_by_axis_1e18_per_ohm_m_s": {"a": {"300 K": [0.031, 0.31, 3.1, 28], "600 K": [0.028, 0.28, 2.8, 26], "900 K": [0.025, 0.25, 2.5, 22]}, "c": {"300 K": [0.00045, 0.0044, 0.037, null], "600 K": [0.00031, 0.0031, 0.03, 0.31], "900 K": [0.00037, 0.0037, 0.037, 0.42]}}, "undoped_seebeck_coefficient_microvolt_per_K": {"900 K": -504}, "undoped_seebeck_coefficient_with_scattering_by_density_of_states_microvolt_per_K": {"900 K": -918}, "undoped_seebeck_coefficient_by_axis_microvolt_per_K": {"a": {"900 K": -395}, "c": {"900 K": -979}}, "undoped_conductivity_over_relaxation_time_1e18_per_ohm_m_s": {"900 K": 0.00024}, "undoped_conductivity_over_relaxation_time_by_axis_1e18_per_ohm_m_s": {"a": {"900 K": 0.0003}, "c": {"900 K": 0.00014}}, "undoped_carriers_of_each_sign_per_cm3": {"900 K": 3300000000000000.0}, "fermi_level_below_the_valence_band_top_eV": {"300 K": [-0.13, -0.07, -0.01, 0.1], "600 K": [-0.31, -0.2, -0.07, 0.09], "900 K": [-0.52, -0.34, -0.16, 0.06]}, "conductivity_mass_in_electron_masses": {"300 K": [1.3, 1.3, 1.4, 1.5], "600 K": [1.5, 1.5, 1.5, 1.6], "900 K": [1.7, 1.7, 1.7, 1.9]}, "seebeck_mass_in_electron_masses": {"300 K": [3.4, 3.4, 3.3, 2.5], "600 K": [2.7, 2.7, 2.7, 2.3], "900 K": [2.4, 2.4, 2.4, 2.1]}, "highest_power_factor_over_relaxation_time_1e10_W_per_m_K2_s": {"300 K": 17, "600 K": 29, "900 K": 38}, "doping_at_that_power_factor_per_cm3": {"300 K": 3e+20, "600 K": 5e+20, "900 K": 7e+20}, "seebeck_coefficient_at_that_power_factor_microvolt_per_K": {"300 K": 167, "600 K": 176, "900 K": 181}, "gap_of_these_bands_eV": 1.68}, "structure": {"origin_choice": 2, "cell": {"a": 4.066, "c": 9.117}, "sites": [["Ag", "2a", 0.75, 0.25, 0], ["Sr", "2c", 0.25, 0.25, 0.345], ["S", "2c", 0.25, 0.25, 0.8067], ["F", "2b", 0.75, 0.25, 0.5]], "relaxed_in": "r²SCAN", "starting_structure": "a calculated one from the Materials Project"}, "ground_state": {"method": "r²SCAN", "program": "dft", "energy_above_hull_meV_per_atom": 0, "magnetic_order": "none"}, "notes_on_the_results": {"notes": ["The bands have a gap of 1.68 eV, against a gap of 1.70 eV without spin–orbit coupling.", "Within 0.3 eV of their top, the valence bands have maxima at Γ (one valley, shared by 2 bands).", "The sums count the calculated bands' states within 1.2 eV of the band edges, with BoltzTraP2's limit on the Fermi function's argument (fd._FD_XMAX) set to 60. For the second set, our script finds the mean squared velocity at each energy in bins of 0.005 meV, on up to eight randomly shifted k-meshes.", "BoltzTraP2 interpolated the bands from 527 k-points that symmetry leaves distinct, and misses further points near the edges by about 1 meV. The crystal's lattice planes lie up to 9.1 Å apart, so each k-point near a band edge was put on a line of 16 across the zone, at right angles to those planes. As a check, the sums were repeated with lines of half as many, and with a Fourier series that is smoother from one line to the next, each time with other random shifts. That changes the given tables of Seebeck coefficients and conductivities by 5% or less, with a coefficient's size taken as at least 86 μV/K and at most 500. Any that it changes by over 5%, or doesn't give, is null, as is an axis's coefficient wherever its conductivity is. So is any mass or power factor that rests on one, or itself changes by over 10%, or whose best doping isn't settled.", "The undoped values hang on the gap, and the coefficient above all on the assumption that electrons and holes have the same relaxation time. At 900 K they hold only for a perfect crystal, since a real one's defects can outnumber so few carriers. At 300 and 600 K so few carriers cross the gap that they aren't given.", "The values without an axis are for grains of all orientations side by side. It can conduct under 5% as well along c as it does at best, so the coefficient there is of little use."]}, "run_times": {"this_property": ["r²SCAN+SOC single point with band energies, 3 runs (8 atoms, 64 k-points): from 10 s (bands at 40 k-points) to 17 s (bands at 81 k-points) on 16 vCPUs (AMD EPYC), summing to 38 s.", "r²SCAN+SOC single point with band energies, 2 runs (8 atoms, 64 k-points, bands at 185 k-points): 1.9 to 2.5 min each on 4 vCPUs (Intel Xeon).", "BoltzTraP2, band interpolation and Boltzmann transport, 3 runs (8 atoms, 5 bands): from 14 s (282 irreducible k-points) to 16 s (527 irreducible k-points) on 4 vCPUs (AMD EPYC), summing to 45 s.", "BoltzTraP2, band interpolation and search for valleys (8 atoms, 5 bands, 163 irreducible k-points): 2 s on 4 vCPUs (Intel Xeon).", "Together these used 31 vCPU-minutes."]}}